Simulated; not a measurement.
{"formula": "TiGeSe4", "space_group": "Cmc2_1", "property": "spin–orbit splittings at the band edges", "method": {"name": "r²SCAN with spin–orbit coupling", "program": "dft", "known_error": "In our tests on 11 semiconductors with no atom heavier than tellurium, r²SCAN's split-off energies were typically 5% under the measured ones (in Carrier and Wei, arXiv:cond-mat/0403409), while its gaps are usually too narrow, and its spin splittings have had only one test against measurement (Sakano et al., arXiv:1205.3005)."}, "notes": ["The bands, and so the gap, were made self-consistent with spin–orbit coupling, with no atom moved.", "Coordinates of k are in the reciprocal axes of the conventional cell."], "caution": "Some of these results are doubtful; see the notes after them.", "structure": {"cell": {"a": 3.61, "b": 14.987, "c": 10.16}, "sites": [["Ti", "4a", 0, 0.1541, 0], ["Ge", "4a", 0, 0.2756, 0.1943], ["Se", "4a", 0, 0.1175, 0.7303], ["Se", "4a", 0, 0.2277, 0.4255], ["Se", "4a", 0, 0.3993, 0.6758], ["Se", "4a", 0, 0.4727, 0.4744]], "relaxed_in": "r²SCAN+rVV10", "starting_structure": "a calculated one from the Alexandria database"}, "values": {"r²SCAN_gap_without_the_coupling_eV": 0.42, "r²SCAN_gap_with_the_coupling_eV": 0.4, "valence_top_at": "near k = (0.01, 1, 0)", "conduction_bottom_at": "near k = (0, 0, 0.42)", "valence_spin_splitting_meV": 7, "valence_spin_splitting_coefficient_α_eV_Å": 0.15, "conduction_spin_splitting_meV": 0}, "ground_state": {"method": "r²SCAN+rVV10", "program": "dft", "energy_above_hull_meV_per_atom": 49, "magnetic_order": "none"}, "notes_on_the_results": {"notes": ["r²SCAN's gap with the coupling, 0.40 eV, is well under HSE06's with spin–orbit coupling, 0.92, which can make the spin splittings many times too large.", "Without the coupling, neither edge is a threefold level that lies clear of the other bands, so no split-off energy is given.", "Spins at the valence edge: the band's two branches lie 6.9 meV apart. The edge lies 0.024 Å⁻¹ from the zone-boundary point k = (0, 1, 0), where time reversal makes them meet, and 1.7 meV higher than the band there. Near that point they part by 2αk, with a linear coefficient α of 0.15 eV Å along [1 0 0], 0.06 along [0 1 0], and next to nothing at right angles to both. The spins mix Rashba's pattern with Dresselhaus's. Their component along any one axis makes up at most 86% of their squared length, with each direction of k weighted by its splitting squared. Rashba's pattern makes up 84% of the spins' squared length, with the same weights.", "Spins at the conduction edge: the band's two branches lie within 1 meV of each other. The edge lies 0.052 Å⁻¹ from the zone-boundary point k = (0, 0, 0.5), where time reversal makes them meet, and 4.4 meV lower than the band there. That is more than the splitting, so the edge has been moved by something else, and no linear coefficient describes it.", "The remaining notes are on the crystal's structure and ground state.", "In r²SCAN+rVV10, a gap as narrow as this crystal's is often half the real one, or less."]}, "run_times": {"this_property": ["r²SCAN single point, 2 runs (12 atoms): 14 s (40 k-points) and 28 s (144 k-points) on 4 vCPUs (AMD EPYC).", "r²SCAN single point with band energies (12 atoms, 120 k-points, bands at 100 k-points): 17 s on 16 vCPUs (AMD EPYC).", "r²SCAN single point with band energies, 2 runs (12 atoms, 120 k-points): 25 s (bands at 8 k-points) and 35 s (bands at 7 k-points) on 4 vCPUs (AMD EPYC).", "r²SCAN+SOC single point with band energies (12 atoms, 81 k-points, with a search for the band edges over many further k-points): 68 s on 16 vCPUs (AMD EPYC).", "Together these used 29 vCPU-minutes."]}}